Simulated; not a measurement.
{"material": "amorphous Y₀.₈Zn₀.₂O₁.₄ on GaN", "family": "amorphous insulators on GaN and silicon carbide", "design": {"channel": "GaN", "host": "Y", "guest": "Zn", "share": 0.2, "nitrogen": 0}, "what": "one periodic stack of amorphous Y₀.₈Zn₀.₂O₁.₄ and GaN(0001), with two interfaces", "formula": "Ga120Y36Zn9H18N120O72", "method": "Quenched from the melt with the learned potential PET-MAD, and partly relaxed in r²SCAN with the channel's inner planes held. The barriers use this stack's line-up, HSE06 edges for the channel, and dielectric-dependent PBE0 edges for the vibrating glass. The channel is two mirrored halves, whose backs are capped with hydrogen and face each other across a gap.", "check_against_measurements": {"summary": "Barriers for holes were compared with 18 photoemission values from three groups, mostly of simple oxides on GaN. A change of insulator within one group's values was 0.63 eV off, against 1.03 eV for predicting no change, but among the metal oxides alone it was hardly better than predicting no change. Barriers for electrons failed the same check (1.6 eV off, no better than no change), and oxynitrides, the interface's own dipole and the other properties are unchecked.", "properties": {"barrier for holes": {"bar": "missed, with an error in a change of 0.63 eV, where 0.5 was allowed and predicting no change gives 1.03", "least_change_taken_as_resolved": "0.65 eV"}}, "failed": {"barrier for electrons": "an error in a change of 1.63 eV, against a bar of 0.50 and 1.60 for predicting no change"}}, "known_limit": "Against 12 measured cases on GaN and SiC, ten of this method's conduction edges were within about 0.8 eV, as often high as low. MgO's was about 3 eV too low, and that of an oxide of Al and Ti 1.5 eV too high. So a change in the barrier for electrons between insulators was no better than predicting none.", "caveats": ["By our own rule, a cell is partly crystallised if its cations' strongest Bragg peak is over half a perfect crystal's. Glassy ones have 0.15 to 0.4 of it, and some lie between.", "The hybrid's gaps of these glasses can miss those of real films by about 2 eV either way. Silica's is 9.9 eV against a measured 8.9 (Afanas'ev and Stesmans, 2000), and MgO's barriers on GaN are 2.3 eV for holes and 0.1 for electrons, against a measured 1.2 and 2.8 (Supardan and colleagues, 2019)."], "quench_ps": 13.8, "partly_crystallised": false, "strongest_bragg_peak_of_the_cations": 0.429, "barriers_ev": {"electrons": 0.584, "holes": 1.584}, "r2scan_gap_at_one_k_point_ev": 2.405, "largest_force_left_ev_angstrom": 0.04, "structure_from_learned_potential": {"lattice_angstrom": [[9.567, 5.524, 0.0], [-9.567, 5.524, 0.0], [0.0, 0.0, 46.832]], "sites_fractional": [["Ga", 0.9985, 0.5019, 0.5995], ["Ga", 0.1632, 0.8357, 0.5981], ["Ga", 0.9992, 0.9964, 0.5974], ["Ga", 0.1667, 0.3347, 0.5998], ["Ga", 0.3365, 0.6672, 0.596], ["Ga", 0.3292, 0.1641, 0.6011], ["Ga", 0.5002, 0.4964, 0.6009], ["Ga", 0.6621, 0.8315, 0.5969], ["Ga", 0.4968, 0.9981, 0.6017], ["Ga", 0.6647, 0.3316, 0.5983], ["Ga", 0.83, 0.6645, 0.5996], ["Ga", 0.8301, 0.163, 0.5999], ["N", 0.1658, 0.6667, 0.5854], ["N", 0.3331, 0.0006, 0.5859], ["N", 0.1657, 0.1671, 0.5858], ["N", 0.3346, 0.4975, 0.5854], ["N", 0.4988, 0.8368, 0.5844], ["N", 0.4966, 0.33, 0.5859], ["N", 0.6629, 0.6627, 0.5855], ["N", 0.8325, 0.9997, 0.585], ["N", 0.6641, 0.1629, 0.5862], ["N", 0.8319, 0.4996, 0.5854], ["N", 0.9955, 0.8292, 0.5843], ["N", 0.9976, 0.3332, 0.5865], ["Ga", 0.1661, 0.6666, 0.5436], ["Ga", 0.334, 0.0006, 0.5443], ["Ga", 0.1674, 0.1672, 0.544], ["Ga", 0.334, 0.499, 0.5437], ["Ga", 0.5001, 0.8349, 0.5432], ["Ga", 0.499, 0.3328, 0.5442], ["Ga", 0.666, 0.6654, 0.5439], ["Ga", 0.8335, 0.0006, 0.5435], ["Ga", 0.666, 0.1656, 0.5443], ["Ga", 0.8333, 0.5002, 0.5438], ["Ga", 0.9993, 0.8325, 0.5432], ["Ga", 0.9997, 0.3333, 0.5443], ["N", 0.0, 0.5, 0.53], ["N", 0.1667, 0.8333, 0.53], ["N", 0.0, 0.0, 0.53], ["N", 0.1667, 0.3333, 0.53], ["N", 0.3333, 0.6667, 0.53], ["N", 0.3333, 0.1667, 0.53], ["N", 0.5, 0.5, 0.53], ["N", 0.6667, 0.8333, 0.53], ["N", 0.5, 0.0, 0.53], ["N", 0.6667, 0.3333, 0.53], ["N", 0.8333, 0.6667, 0.53], ["N", 0.8333, 0.1667, 0.53], ["Ga", 0.0, 0.5, 0.4882], ["Ga", 0.1667, 0.8333, 0.4882], ["Ga", 0.0, 0.0, 0.4882], ["Ga", 0.1667, 0.3333, 0.4882], ["Ga", 0.3333, 0.6667, 0.4882], ["Ga", 0.3333, 0.1667, 0.4882], ["Ga", 0.5, 0.5, 0.4882], ["Ga", 0.6667, 0.8333, 0.4882], ["Ga", 0.5, 0.0, 0.4882], ["Ga", 0.6667, 0.3333, 0.4882], ["Ga", 0.8333, 0.6667, 0.4882], ["Ga", 0.8333, 0.1667, 0.4882], ["N", 0.1667, 0.6667, 0.4745], ["N", 0.3333, 1.0, 0.4745], ["N", 0.1667, 0.1667, 0.4745], ["N", 0.3333, 0.5, 0.4745], ["N", 0.5, 0.8333, 0.4745], ["N", 0.5, 0.3333, 0.4745], ["N", 0.6667, 0.6667, 0.4745], ["N", 0.8333, 1.0, 0.4745], ["N", 0.6667, 0.1667, 0.4745], ["N", 0.8333, 0.5, 0.4745], ["N", 0.0, 0.8333, 0.4745], ["N", 1.0, 0.3333, 0.4745], ["Ga", 0.1667, 0.6667, 0.4327], ["Ga", 0.3333, 1.0, 0.4327], ["Ga", 0.1667, 0.1667, 0.4327], ["Ga", 0.3333, 0.5, 0.4327], ["Ga", 0.5, 0.8333, 0.4327], ["Ga", 0.5, 0.3333, 0.4327], ["Ga", 0.6667, 0.6667, 0.4327], ["Ga", 0.8333, 1.0, 0.4327], ["Ga", 0.6667, 0.1667, 0.4327], ["Ga", 0.8333, 0.5, 0.4327], ["Ga", 0.0, 0.8333, 0.4327], ["Ga", 1.0, 0.3333, 0.4327], ["N", 0.0, 0.5, 0.4191], ["N", 0.1667, 0.8333, 0.4191], ["N", 0.0, 0.0, 0.4191], ["N", 0.1667, 0.3333, 0.4191], ["N", 0.3333, 0.6667, 0.4191], ["N", 0.3333, 0.1667, 0.4191], ["N", 0.5, 0.5, 0.4191], ["N", 0.6667, 0.8333, 0.4191], ["N", 0.5, 0.0, 0.4191], ["N", 0.6667, 0.3333, 0.4191], ["N", 0.8333, 0.6667, 0.4191], ["N", 0.8333, 0.1667, 0.4191], ["Ga", 0.0, 0.5, 0.3773], ["Ga", 0.1667, 0.8333, 0.3773], ["Ga", 0.0, 0.0, 0.3773], ["Ga", 0.1667, 0.3333, 0.3773], ["Ga", 0.3333, 0.6667, 0.3773], ["Ga", 0.3333, 0.1667, 0.3773], ["Ga", 0.5, 0.5, 0.3773], ["Ga", 0.6667, 0.8333, 0.3773], ["Ga", 0.5, 0.0, 0.3773], ["Ga", 0.6667, 0.3333, 0.3773], ["Ga", 0.8333, 0.6667, 0.3773], ["Ga", 0.8333, 0.1667, 0.3773], ["N", 0.1667, 0.6667, 0.3636], ["N", 0.3333, 1.0, 0.3636], ["N", 0.1667, 0.1667, 0.3636], ["N", 0.3333, 0.5, 0.3636], ["N", 0.5, 0.8333, 0.3636], ["N", 0.5, 0.3333, 0.3636], ["N", 0.6667, 0.6667, 0.3636], ["N", 0.8333, 1.0, 0.3636], ["N", 0.6667, 0.1667, 0.3636], ["N", 0.8333, 0.5, 0.3636], ["N", 0.0, 0.8333, 0.3636], ["N", 1.0, 0.3333, 0.3636], ["H", 0.3333, 1.0, 0.3418], ["H", 0.1667, 0.1667, 0.3418], ["H", 0.3333, 0.5, 0.3418], ["H", 0.5, 0.8333, 0.3418], ["H", 0.6667, 0.6667, 0.3418], ["H", 0.6667, 0.1667, 0.3418], ["H", 0.8333, 0.5, 0.3418], ["H", 0.0, 0.8333, 0.3418], ["H", 1.0, 0.3333, 0.3418], ["Ga", 0.9941, 0.5015, 0.0019], ["Ga", 0.1776, 0.8364, 0.9987], ["Ga", 0.0059, 0.0035, 0.9978], ["Ga", 0.1751, 0.3384, 0.9994], ["Ga", 0.3368, 0.6658, 0.9992], ["Ga", 0.3334, 0.1699, 0.9973], ["Ga", 0.5155, 0.5046, 0.9985], ["Ga", 0.6681, 0.838, 0.9992], ["Ga", 0.4996, 0.0038, 0.0], ["Ga", 0.6661, 0.3325, 0.0001], ["Ga", 0.8406, 0.6771, 0.0004], ["Ga", 0.8365, 0.1677, 0.0074], ["N", 0.1689, 0.6642, 0.0136], ["N", 0.3355, 0.0061, 0.0137], ["N", 0.1681, 0.1696, 0.013], ["N", 0.3434, 0.503, 0.013], ["N", 0.4999, 0.8355, 0.0132], ["N", 0.5003, 0.3326, 0.0134], ["N", 0.6737, 0.6754, 0.0137], ["N", 0.8382, 0.0012, 0.0138], ["N", 0.6697, 0.1681, 0.0144], ["N", 0.8287, 0.5035, 0.0144], ["N", 0.0099, 0.84, 0.013], ["N", 0.0045, 0.3364, 0.0136], ["Ga", 0.168, 0.6673, 0.0552], ["Ga", 0.333, 0.0011, 0.055], ["Ga", 0.1673, 0.1666, 0.0546], ["Ga", 0.3355, 0.5008, 0.0548], ["Ga", 0.4998, 0.8334, 0.0549], ["Ga", 0.499, 0.3329, 0.0548], ["Ga", 0.6671, 0.6673, 0.0551], ["Ga", 0.8342, 0.998, 0.0559], ["Ga", 0.6652, 0.1668, 0.0563], ["Ga", 0.832, 0.5006, 0.0557], ["Ga", 0.002, 0.8345, 0.0548], ["Ga", 0.0028, 0.3355, 0.0562], ["N", 0.0, 0.5, 0.0691], ["N", 0.1667, 0.8333, 0.0691], ["N", 0.0, 0.0, 0.0691], ["N", 0.1667, 0.3333, 0.0691], ["N", 0.3333, 0.6667, 0.0691], ["N", 0.3333, 0.1667, 0.0691], ["N", 0.5, 0.5, 0.0691], ["N", 0.6667, 0.8333, 0.0691], ["N", 0.5, 0.0, 0.0691], ["N", 0.6667, 0.3333, 0.0691], ["N", 0.8333, 0.6667, 0.0691], ["N", 0.8333, 0.1667, 0.0691], ["Ga", 0.0, 0.5, 0.1109], ["Ga", 0.1667, 0.8333, 0.1109], ["Ga", 0.0, 0.0, 0.1109], ["Ga", 0.1667, 0.3333, 0.1109], ["Ga", 0.3333, 0.6667, 0.1109], ["Ga", 0.3333, 0.1667, 0.1109], ["Ga", 0.5, 0.5, 0.1109], ["Ga", 0.6667, 0.8333, 0.1109], ["Ga", 0.5, 0.0, 0.1109], ["Ga", 0.6667, 0.3333, 0.1109], ["Ga", 0.8333, 0.6667, 0.1109], ["Ga", 0.8333, 0.1667, 0.1109], ["N", 0.1667, 0.6667, 0.1246], ["N", 0.3333, 1.0, 0.1246], ["N", 0.1667, 0.1667, 0.1246], ["N", 0.3333, 0.5, 0.1246], ["N", 0.5, 0.8333, 0.1246], ["N", 0.5, 0.3333, 0.1246], ["N", 0.6667, 0.6667, 0.1246], ["N", 0.8333, 1.0, 0.1246], ["N", 0.6667, 0.1667, 0.1246], ["N", 0.8333, 0.5, 0.1246], ["N", 0.0, 0.8333, 0.1246], ["N", 1.0, 0.3333, 0.1246], ["Ga", 0.1667, 0.6667, 0.1664], ["Ga", 0.3333, 1.0, 0.1664], ["Ga", 0.1667, 0.1667, 0.1664], ["Ga", 0.3333, 0.5, 0.1664], ["Ga", 0.5, 0.8333, 0.1664], ["Ga", 0.5, 0.3333, 0.1664], ["Ga", 0.6667, 0.6667, 0.1664], ["Ga", 0.8333, 1.0, 0.1664], ["Ga", 0.6667, 0.1667, 0.1664], ["Ga", 0.8333, 0.5, 0.1664], ["Ga", 0.0, 0.8333, 0.1664], ["Ga", 1.0, 0.3333, 0.1664], ["N", 0.0, 0.5, 0.18], ["N", 0.1667, 0.8333, 0.18], ["N", 0.0, 0.0, 0.18], ["N", 0.1667, 0.3333, 0.18], ["N", 0.3333, 0.6667, 0.18], ["N", 0.3333, 0.1667, 0.18], ["N", 0.5, 0.5, 0.18], ["N", 0.6667, 0.8333, 0.18], ["N", 0.5, 0.0, 0.18], ["N", 0.6667, 0.3333, 0.18], ["N", 0.8333, 0.6667, 0.18], ["N", 0.8333, 0.1667, 0.18], ["Ga", 0.0, 0.5, 0.2218], ["Ga", 0.1667, 0.8333, 0.2218], ["Ga", 0.0, 0.0, 0.2218], ["Ga", 0.1667, 0.3333, 0.2218], ["Ga", 0.3333, 0.6667, 0.2218], ["Ga", 0.3333, 0.1667, 0.2218], ["Ga", 0.5, 0.5, 0.2218], ["Ga", 0.6667, 0.8333, 0.2218], ["Ga", 0.5, 0.0, 0.2218], ["Ga", 0.6667, 0.3333, 0.2218], ["Ga", 0.8333, 0.6667, 0.2218], ["Ga", 0.8333, 0.1667, 0.2218], ["N", 0.1667, 0.6667, 0.2355], ["N", 0.3333, 1.0, 0.2355], ["N", 0.1667, 0.1667, 0.2355], ["N", 0.3333, 0.5, 0.2355], ["N", 0.5, 0.8333, 0.2355], ["N", 0.5, 0.3333, 0.2355], ["N", 0.6667, 0.6667, 0.2355], ["N", 0.8333, 1.0, 0.2355], ["N", 0.6667, 0.1667, 0.2355], ["N", 0.8333, 0.5, 0.2355], ["N", 0.0, 0.8333, 0.2355], ["N", 1.0, 0.3333, 0.2355], ["H", 0.3333, 1.0, 0.2573], ["H", 0.1667, 0.1667, 0.2573], ["H", 0.3333, 0.5, 0.2573], ["H", 0.5, 0.8333, 0.2573], ["H", 0.6667, 0.6667, 0.2573], ["H", 0.6667, 0.1667, 0.2573], ["H", 0.8333, 0.5, 0.2573], ["H", 0.0, 0.8333, 0.2573], ["H", 1.0, 0.3333, 0.2573], ["Y", 0.3567, 0.4948, 0.8332], ["O", 0.614, 0.0704, 0.9075], ["O", 0.0002, 0.0128, 0.9585], ["O", 0.9039, 0.4939, 0.6978], ["Y", 0.9101, 0.5913, 0.7378], ["Y", 0.933, 0.6046, 0.8693], ["O", 0.8898, 0.7435, 0.7095], ["O", 0.655, 0.314, 0.9613], ["Y", 0.6174, 0.3072, 0.8559], ["O", 0.4899, 0.4742, 0.641], ["O", 0.361, 0.4623, 0.905], ["O", 0.6336, 0.056, 0.7699], ["O", 0.7635, 0.852, 0.7492], ["O", 0.1, 0.1991, 0.7027], ["Y", 0.8301, 0.1813, 0.8956], ["O", 0.7967, 0.6709, 0.9031], ["O", 0.1576, 0.8324, 0.6374], ["O", 0.2713, 0.8757, 0.7935], ["O", 0.797, 0.1994, 0.7018], ["Y", 0.4943, 0.8557, 0.936], ["O", 0.3436, 0.6509, 0.9588], ["O", 0.3067, 0.3128, 0.7576], ["O", 0.2026, 0.0243, 0.7086], ["O", 0.6341, 0.3016, 0.8055], ["Zn", 0.5042, 0.3151, 0.6549], ["O", 0.3546, 0.6672, 0.7593], ["O", 0.4906, 0.2192, 0.6927], ["Y", 0.5994, 0.1387, 0.7257], ["O", 0.4921, 0.9894, 0.6417], ["Y", 0.6661, 0.7022, 0.7159], ["Y", 0.5595, 0.8774, 0.8692], ["O", 0.7671, 0.0437, 0.8581], ["O", 0.4601, 0.9482, 0.7067], ["O", 0.5526, 0.6859, 0.8464], ["Y", 0.9734, 0.9818, 0.7242], ["O", 0.5459, 0.4765, 0.7265], ["Zn", 0.8276, 0.4422, 0.7952], ["Y", 0.1464, 0.1763, 0.9305], ["O", 0.2837, 0.1124, 0.8965], ["O", 0.4945, 0.5248, 0.7947], ["O", 0.832, 0.1616, 0.6404], ["O", 0.5006, 0.7153, 0.6917], ["O", 0.8617, 0.7052, 0.9605], ["Y", 0.0084, 0.1495, 0.6602], ["Y", 0.0795, 0.8745, 0.8105], ["Y", 0.9769, 0.691, 0.6707], ["O", 0.615, 0.3693, 0.9021], ["O", 0.4478, 0.373, 0.8518], ["Y", 0.1317, 0.193, 0.7876], ["O", 0.0017, 0.6042, 0.913], ["O", 0.8448, 0.3536, 0.8643], ["O", 0.343, 0.6643, 0.6355], ["O", 0.0427, 0.3353, 0.9123], ["O", 0.445, 0.1538, 0.7566], ["O", 0.177, 0.0858, 0.8259], ["Y", 0.2872, 0.9399, 0.8741], ["Zn", 0.2765, 0.2096, 0.8622], ["Y", 0.4911, 0.071, 0.7988], ["Y", 0.1256, 0.5244, 0.9379], ["Y", 0.328, 0.2569, 0.7135], ["O", 0.9963, 0.9838, 0.6366], ["Y", 0.3171, 0.707, 0.7152], ["O", 0.9576, 0.4894, 0.9637], ["O", 0.0005, 0.5217, 0.6399], ["Zn", 0.3868, 0.4968, 0.9457], ["O", 0.9677, 0.1472, 0.7538], ["O", 0.1958, 0.7593, 0.6857], ["O", 0.4971, 0.0176, 0.9616], ["O", 0.8181, 0.9332, 0.6867], ["O", 0.6691, 0.3358, 0.6375], ["Y", 0.8254, 0.338, 0.6629], ["Y", 0.0052, 0.3262, 0.7248], ["O", 0.1918, 0.4307, 0.7983], ["Y", 0.6995, 0.6582, 0.8149], ["Y", 0.5828, 0.5673, 0.8864], ["Y", 0.247, 0.9453, 0.747], ["O", 0.0922, 0.9807, 0.767], ["O", 0.613, 0.7856, 0.9041], ["Y", 0.7932, 0.0059, 0.7809], ["O", 0.1874, 0.3588, 0.9601], ["O", 0.3667, 0.8248, 0.8948], ["Y", 0.5423, 0.389, 0.7691], ["O", 0.5561, 0.5188, 0.9598], ["O", 0.1659, 0.3397, 0.6396], ["Zn", 0.194, 0.6802, 0.648], ["O", 0.9562, 0.4388, 0.7614], ["O", 0.2053, 0.8208, 0.9605], ["O", 0.8272, 0.6729, 0.6392], ["O", 0.6736, 0.8658, 0.9607], ["Y", 0.7689, 0.5027, 0.9367], ["O", 0.4758, 0.057, 0.8464], ["O", 0.079, 0.8185, 0.8555], ["Y", 0.3268, 0.9927, 0.6691], ["Y", 0.6192, 0.9335, 0.6696], ["Zn", 0.037, 0.7411, 0.9432], ["Y", 0.0128, 0.3681, 0.8334], ["Y", 0.8148, 0.8514, 0.9299], ["O", 0.2019, 0.5405, 0.8539], ["Y", 0.4912, 0.1734, 0.9328], ["O", 0.8701, 0.8721, 0.8154], ["O", 0.2092, 0.4847, 0.7033], ["O", 0.3215, 0.1769, 0.9579], ["Zn", 0.3516, 0.5014, 0.7653], ["Zn", 0.1937, 0.4237, 0.8855], ["O", 0.1339, 0.2684, 0.8569], ["Y", 0.9575, 0.0372, 0.8517], ["O", 0.9942, 0.5597, 0.8175], ["O", 0.768, 0.5652, 0.7757], ["O", 0.1333, 0.7175, 0.7454], ["O", 0.9469, 0.1602, 0.8124], ["Y", 0.3437, 0.5161, 0.663], ["O", 0.3299, 0.1561, 0.6406], ["O", 0.9451, 0.0427, 0.901], ["Y", 0.1692, 0.6256, 0.784], ["O", 0.6551, 0.8304, 0.6356], ["O", 0.7323, 0.5469, 0.8484], ["Zn", 0.8163, 0.8326, 0.6508]]}, "structure_after_r2scan": {"lattice_angstrom": [[9.567, 5.524, 0.0], [-9.567, 5.524, 0.0], [0.0, 0.0, 46.832]], "sites_fractional": [["Ga", 0.9974, 0.4999, 0.5996], ["Ga", 0.1626, 0.834, 0.5984], ["Ga", 0.9984, 0.9949, 0.5974], ["Ga", 0.1657, 0.3326, 0.5998], ["Ga", 0.3359, 0.6656, 0.5963], ["Ga", 0.3285, 0.1619, 0.601], ["Ga", 0.4997, 0.4946, 0.6009], ["Ga", 0.6616, 0.8301, 0.597], ["Ga", 0.4963, 0.9967, 0.6018], ["Ga", 0.6638, 0.3302, 0.5982], ["Ga", 0.8297, 0.6634, 0.5996], ["Ga", 0.8295, 0.1617, 0.5997], ["N", 0.1652, 0.6651, 0.5856], ["N", 0.3325, 0.9987, 0.586], ["N", 0.1652, 0.1656, 0.5858], ["N", 0.334, 0.496, 0.5856], ["N", 0.498, 0.8351, 0.5845], ["N", 0.4959, 0.3285, 0.5859], ["N", 0.6626, 0.6614, 0.5856], ["N", 0.8318, 0.9984, 0.5849], ["N", 0.6635, 0.1618, 0.5862], ["N", 0.8314, 0.4984, 0.5855], ["N", 0.9954, 0.8281, 0.5844], ["N", 0.9973, 0.332, 0.5865], ["Ga", 0.166, 0.6665, 0.5437], ["Ga", 0.3341, 0.0004, 0.5443], ["Ga", 0.1673, 0.167, 0.5441], ["Ga", 0.3339, 0.4988, 0.5438], ["Ga", 0.5, 0.8348, 0.5433], ["Ga", 0.4989, 0.3327, 0.5442], ["Ga", 0.666, 0.6652, 0.5439], ["Ga", 0.8334, 0.0004, 0.5435], ["Ga", 0.6659, 0.1653, 0.5443], ["Ga", 0.8333, 0.5002, 0.5438], ["Ga", 0.9992, 0.8323, 0.5433], ["Ga", 0.9997, 0.3332, 0.5443], ["N", 0.0, 0.5, 0.53], ["N", 0.1667, 0.8333, 0.53], ["N", 0.0, 0.0, 0.53], ["N", 0.1667, 0.3333, 0.53], ["N", 0.3333, 0.6667, 0.53], ["N", 0.3333, 0.1667, 0.53], ["N", 0.5, 0.5, 0.53], ["N", 0.6667, 0.8333, 0.53], ["N", 0.5, 0.0, 0.53], ["N", 0.6667, 0.3333, 0.53], ["N", 0.8333, 0.6667, 0.53], ["N", 0.8333, 0.1667, 0.53], ["Ga", 0.0, 0.5, 0.4882], ["Ga", 0.1667, 0.8333, 0.4882], ["Ga", 0.0, 0.0, 0.4882], ["Ga", 0.1667, 0.3333, 0.4882], ["Ga", 0.3333, 0.6667, 0.4882], ["Ga", 0.3333, 0.1667, 0.4882], ["Ga", 0.5, 0.5, 0.4882], ["Ga", 0.6667, 0.8333, 0.4882], ["Ga", 0.5, 0.0, 0.4882], ["Ga", 0.6667, 0.3333, 0.4882], ["Ga", 0.8333, 0.6667, 0.4882], ["Ga", 0.8333, 0.1667, 0.4882], ["N", 0.1667, 0.6667, 0.4745], ["N", 0.3333, 1.0, 0.4745], ["N", 0.1667, 0.1667, 0.4745], ["N", 0.3333, 0.5, 0.4745], ["N", 0.5, 0.8333, 0.4745], ["N", 0.5, 0.3333, 0.4745], ["N", 0.6667, 0.6667, 0.4745], ["N", 0.8333, 1.0, 0.4745], ["N", 0.6667, 0.1667, 0.4745], ["N", 0.8333, 0.5, 0.4745], ["N", 0.0, 0.8333, 0.4745], ["N", 1.0, 0.3333, 0.4745], ["Ga", 0.1667, 0.6667, 0.4327], ["Ga", 0.3333, 1.0, 0.4327], ["Ga", 0.1667, 0.1667, 0.4327], ["Ga", 0.3333, 0.5, 0.4327], ["Ga", 0.5, 0.8333, 0.4327], ["Ga", 0.5, 0.3333, 0.4327], ["Ga", 0.6667, 0.6667, 0.4327], ["Ga", 0.8333, 1.0, 0.4327], ["Ga", 0.6667, 0.1667, 0.4327], ["Ga", 0.8333, 0.5, 0.4327], ["Ga", 0.0, 0.8333, 0.4327], ["Ga", 1.0, 0.3333, 0.4327], ["N", 0.0, 0.5, 0.4191], ["N", 0.1667, 0.8333, 0.4191], ["N", 0.0, 0.0, 0.4191], ["N", 0.1667, 0.3333, 0.4191], ["N", 0.3333, 0.6667, 0.4191], ["N", 0.3333, 0.1667, 0.4191], ["N", 0.5, 0.5, 0.4191], ["N", 0.6667, 0.8333, 0.4191], ["N", 0.5, 0.0, 0.4191], ["N", 0.6667, 0.3333, 0.4191], ["N", 0.8333, 0.6667, 0.4191], ["N", 0.8333, 0.1667, 0.4191], ["Ga", 0.0, 0.5, 0.3773], ["Ga", 0.1667, 0.8333, 0.3773], ["Ga", 0.0, 0.0, 0.3773], ["Ga", 0.1667, 0.3333, 0.3773], ["Ga", 0.3333, 0.6667, 0.3773], ["Ga", 0.3333, 0.1667, 0.3773], ["Ga", 0.5, 0.5, 0.3773], ["Ga", 0.6667, 0.8333, 0.3773], ["Ga", 0.5, 0.0, 0.3773], ["Ga", 0.6667, 0.3333, 0.3773], ["Ga", 0.8333, 0.6667, 0.3773], ["Ga", 0.8333, 0.1667, 0.3773], ["N", 0.1667, 0.6667, 0.3636], ["N", 0.3333, 1.0, 0.3636], ["N", 0.1667, 0.1667, 0.3636], ["N", 0.3333, 0.5, 0.3636], ["N", 0.5, 0.8333, 0.3636], ["N", 0.5, 0.3333, 0.3636], ["N", 0.6667, 0.6667, 0.3636], ["N", 0.8333, 1.0, 0.3636], ["N", 0.6667, 0.1667, 0.3636], ["N", 0.8333, 0.5, 0.3636], ["N", 0.0, 0.8333, 0.3636], ["N", 1.0, 0.3333, 0.3636], ["H", 0.3333, 1.0, 0.3418], ["H", 0.1667, 0.1667, 0.3418], ["H", 0.3333, 0.5, 0.3418], ["H", 0.5, 0.8333, 0.3418], ["H", 0.6667, 0.6667, 0.3418], ["H", 0.6667, 0.1667, 0.3418], ["H", 0.8333, 0.5, 0.3418], ["H", 0.0, 0.8333, 0.3418], ["H", 1.0, 0.3333, 0.3418], ["Ga", 0.9938, 0.502, 0.0017], ["Ga", 0.1765, 0.8379, 0.9987], ["Ga", 0.004, 0.0026, 0.998], ["Ga", 0.1735, 0.3374, 0.9994], ["Ga", 0.3347, 0.6648, 0.9992], ["Ga", 0.3323, 0.1698, 0.9974], ["Ga", 0.5145, 0.5046, 0.9984], ["Ga", 0.6669, 0.8378, 0.9992], ["Ga", 0.4988, 0.0033, 0.0002], ["Ga", 0.6649, 0.3317, 0.0002], ["Ga", 0.8396, 0.6765, 0.0004], ["Ga", 0.8358, 0.1678, 0.0073], ["N", 0.1682, 0.6654, 0.0134], ["N", 0.3352, 0.0065, 0.0138], ["N", 0.1669, 0.169, 0.013], ["N", 0.3422, 0.5024, 0.0129], ["N", 0.4985, 0.8346, 0.0132], ["N", 0.4996, 0.3329, 0.0134], ["N", 0.6728, 0.675, 0.0136], ["N", 0.8369, 0.0011, 0.0138], ["N", 0.6689, 0.1678, 0.0145], ["N", 0.8281, 0.503, 0.0143], ["N", 0.0086, 0.8396, 0.0131], ["N", 0.0039, 0.3368, 0.0135], ["Ga", 0.1679, 0.6676, 0.0551], ["Ga", 0.3328, 0.0012, 0.055], ["Ga", 0.1671, 0.1666, 0.0546], ["Ga", 0.3354, 0.5008, 0.0547], ["Ga", 0.4994, 0.8331, 0.0549], ["Ga", 0.4988, 0.333, 0.0548], ["Ga", 0.6671, 0.6672, 0.0551], ["Ga", 0.834, 0.9979, 0.0559], ["Ga", 0.665, 0.1667, 0.0563], ["Ga", 0.8318, 0.5006, 0.0556], ["Ga", 0.0018, 0.8345, 0.0548], ["Ga", 0.0027, 0.3355, 0.0561], ["N", 0.0, 0.5, 0.0691], ["N", 0.1667, 0.8333, 0.0691], ["N", 0.0, 0.0, 0.0691], ["N", 0.1667, 0.3333, 0.0691], ["N", 0.3333, 0.6667, 0.0691], ["N", 0.3333, 0.1667, 0.0691], ["N", 0.5, 0.5, 0.0691], ["N", 0.6667, 0.8333, 0.0691], ["N", 0.5, 0.0, 0.0691], ["N", 0.6667, 0.3333, 0.0691], ["N", 0.8333, 0.6667, 0.0691], ["N", 0.8333, 0.1667, 0.0691], ["Ga", 0.0, 0.5, 0.1109], ["Ga", 0.1667, 0.8333, 0.1109], ["Ga", 0.0, 0.0, 0.1109], ["Ga", 0.1667, 0.3333, 0.1109], ["Ga", 0.3333, 0.6667, 0.1109], ["Ga", 0.3333, 0.1667, 0.1109], ["Ga", 0.5, 0.5, 0.1109], ["Ga", 0.6667, 0.8333, 0.1109], ["Ga", 0.5, 0.0, 0.1109], ["Ga", 0.6667, 0.3333, 0.1109], ["Ga", 0.8333, 0.6667, 0.1109], ["Ga", 0.8333, 0.1667, 0.1109], ["N", 0.1667, 0.6667, 0.1246], ["N", 0.3333, 1.0, 0.1246], ["N", 0.1667, 0.1667, 0.1246], ["N", 0.3333, 0.5, 0.1246], ["N", 0.5, 0.8333, 0.1246], ["N", 0.5, 0.3333, 0.1246], ["N", 0.6667, 0.6667, 0.1246], ["N", 0.8333, 1.0, 0.1246], ["N", 0.6667, 0.1667, 0.1246], ["N", 0.8333, 0.5, 0.1246], ["N", 0.0, 0.8333, 0.1246], ["N", 1.0, 0.3333, 0.1246], ["Ga", 0.1667, 0.6667, 0.1664], ["Ga", 0.3333, 1.0, 0.1664], ["Ga", 0.1667, 0.1667, 0.1664], ["Ga", 0.3333, 0.5, 0.1664], ["Ga", 0.5, 0.8333, 0.1664], ["Ga", 0.5, 0.3333, 0.1664], ["Ga", 0.6667, 0.6667, 0.1664], ["Ga", 0.8333, 1.0, 0.1664], ["Ga", 0.6667, 0.1667, 0.1664], ["Ga", 0.8333, 0.5, 0.1664], ["Ga", 0.0, 0.8333, 0.1664], ["Ga", 1.0, 0.3333, 0.1664], ["N", 0.0, 0.5, 0.18], ["N", 0.1667, 0.8333, 0.18], ["N", 0.0, 0.0, 0.18], ["N", 0.1667, 0.3333, 0.18], ["N", 0.3333, 0.6667, 0.18], ["N", 0.3333, 0.1667, 0.18], ["N", 0.5, 0.5, 0.18], ["N", 0.6667, 0.8333, 0.18], ["N", 0.5, 0.0, 0.18], ["N", 0.6667, 0.3333, 0.18], ["N", 0.8333, 0.6667, 0.18], ["N", 0.8333, 0.1667, 0.18], ["Ga", 0.0, 0.5, 0.2218], ["Ga", 0.1667, 0.8333, 0.2218], ["Ga", 0.0, 0.0, 0.2218], ["Ga", 0.1667, 0.3333, 0.2218], ["Ga", 0.3333, 0.6667, 0.2218], ["Ga", 0.3333, 0.1667, 0.2218], ["Ga", 0.5, 0.5, 0.2218], ["Ga", 0.6667, 0.8333, 0.2218], ["Ga", 0.5, 0.0, 0.2218], ["Ga", 0.6667, 0.3333, 0.2218], ["Ga", 0.8333, 0.6667, 0.2218], ["Ga", 0.8333, 0.1667, 0.2218], ["N", 0.1667, 0.6667, 0.2355], ["N", 0.3333, 1.0, 0.2355], ["N", 0.1667, 0.1667, 0.2355], ["N", 0.3333, 0.5, 0.2355], ["N", 0.5, 0.8333, 0.2355], ["N", 0.5, 0.3333, 0.2355], ["N", 0.6667, 0.6667, 0.2355], ["N", 0.8333, 1.0, 0.2355], ["N", 0.6667, 0.1667, 0.2355], ["N", 0.8333, 0.5, 0.2355], ["N", 0.0, 0.8333, 0.2355], ["N", 1.0, 0.3333, 0.2355], ["H", 0.3333, 1.0, 0.2573], ["H", 0.1667, 0.1667, 0.2573], ["H", 0.3333, 0.5, 0.2573], ["H", 0.5, 0.8333, 0.2573], ["H", 0.6667, 0.6667, 0.2573], ["H", 0.6667, 0.1667, 0.2573], ["H", 0.8333, 0.5, 0.2573], ["H", 0.0, 0.8333, 0.2573], ["H", 1.0, 0.3333, 0.2573], ["Y", 0.3475, 0.4823, 0.8334], ["O", 0.6058, 0.0639, 0.9073], ["O", 0.9947, 0.0086, 0.9588], ["O", 0.8968, 0.4869, 0.6978], ["Y", 0.9002, 0.5809, 0.738], ["Y", 0.9247, 0.5937, 0.8692], ["O", 0.8845, 0.7356, 0.71], ["O", 0.6527, 0.3112, 0.9614], ["Y", 0.6082, 0.2949, 0.8564], ["O", 0.4867, 0.47, 0.641], ["O", 0.3528, 0.4549, 0.9053], ["O", 0.6235, 0.0436, 0.7702], ["O", 0.756, 0.8415, 0.7494], ["O", 0.0925, 0.1896, 0.7031], ["Y", 0.8215, 0.1703, 0.8955], ["O", 0.7892, 0.6614, 0.9032], ["O", 0.1556, 0.8281, 0.6377], ["O", 0.2618, 0.8642, 0.7932], ["O", 0.7903, 0.1917, 0.7019], ["Y", 0.4904, 0.8512, 0.9362], ["O", 0.3374, 0.6475, 0.9588], ["O", 0.2979, 0.3013, 0.7578], ["O", 0.1964, 0.0157, 0.7086], ["O", 0.6231, 0.2897, 0.8057], ["Zn", 0.501, 0.3106, 0.6553], ["O", 0.345, 0.6576, 0.7598], ["O", 0.484, 0.2112, 0.6928], ["Y", 0.5936, 0.1303, 0.726], ["O", 0.4903, 0.9854, 0.6417], ["Y", 0.6606, 0.693, 0.716], ["Y", 0.5511, 0.8635, 0.8696], ["O", 0.7578, 0.031, 0.8584], ["O", 0.4558, 0.9403, 0.7068], ["O", 0.5429, 0.6733, 0.8465], ["Y", 0.9669, 0.9729, 0.7242], ["O", 0.5411, 0.4672, 0.7269], ["Zn", 0.8169, 0.429, 0.795], ["Y", 0.1419, 0.1685, 0.9307], ["O", 0.2753, 0.102, 0.8967], ["O", 0.4841, 0.5127, 0.7949], ["O", 0.8311, 0.1602, 0.6402], ["O", 0.495, 0.7065, 0.6919], ["O", 0.859, 0.6999, 0.9605], ["Y", 0.004, 0.1453, 0.6603], ["Y", 0.0709, 0.8647, 0.8106], ["Y", 0.973, 0.6842, 0.6711], ["O", 0.6096, 0.362, 0.9023], ["O", 0.4392, 0.3616, 0.8522], ["Y", 0.1217, 0.182, 0.7877], ["O", 0.9998, 0.6005, 0.9126], ["O", 0.8362, 0.3421, 0.8642], ["O", 0.3406, 0.66, 0.6358], ["O", 0.0327, 0.3264, 0.9123], ["O", 0.4365, 0.1429, 0.7565], ["O", 0.167, 0.0756, 0.8258], ["Y", 0.2788, 0.9275, 0.875], ["Zn", 0.2671, 0.1972, 0.862], ["Y", 0.4812, 0.0598, 0.7989], ["Y", 0.1228, 0.5177, 0.937], ["Y", 0.321, 0.2479, 0.7138], ["O", 0.9924, 0.9814, 0.6365], ["Y", 0.3121, 0.6978, 0.7155], ["O", 0.9596, 0.4923, 0.9634], ["O", 0.9969, 0.5167, 0.6401], ["Zn", 0.3813, 0.4908, 0.946], ["O", 0.9582, 0.1368, 0.7539], ["O", 0.1921, 0.7518, 0.6861], ["O", 0.4957, 0.0147, 0.9618], ["O", 0.8111, 0.9241, 0.6871], ["O", 0.6659, 0.3323, 0.6375], ["Y", 0.82, 0.3322, 0.663], ["Y", 0.9978, 0.3162, 0.7251], ["O", 0.1818, 0.4189, 0.7981], ["Y", 0.6901, 0.6455, 0.8152], ["Y", 0.5745, 0.5554, 0.8868], ["Y", 0.238, 0.9341, 0.7469], ["O", 0.0841, 0.9706, 0.767], ["O", 0.6076, 0.7772, 0.9044], ["Y", 0.7838, 0.9945, 0.7811], ["O", 0.1828, 0.354, 0.96], ["O", 0.3607, 0.8136, 0.8954], ["Y", 0.5327, 0.378, 0.7694], ["O", 0.5529, 0.5171, 0.9595], ["O", 0.1637, 0.3341, 0.6397], ["Zn", 0.1912, 0.6759, 0.6481], ["O", 0.9435, 0.4256, 0.761], ["O", 0.2029, 0.83, 0.9603], ["O", 0.827, 0.6704, 0.6392], ["O", 0.6706, 0.863, 0.9607], ["Y", 0.7666, 0.4984, 0.9366], ["O", 0.4639, 0.0454, 0.8465], ["O", 0.0731, 0.807, 0.8554], ["Y", 0.3237, 0.9877, 0.6692], ["Y", 0.613, 0.9253, 0.6699], ["Zn", 0.0344, 0.7329, 0.9434], ["Y", 0.0036, 0.3574, 0.8331], ["Y", 0.8099, 0.8438, 0.9301], ["O", 0.1938, 0.5285, 0.8534], ["Y", 0.4869, 0.1689, 0.9331], ["O", 0.861, 0.8596, 0.8159], ["O", 0.2045, 0.4751, 0.7038], ["O", 0.3193, 0.1764, 0.9581], ["Zn", 0.3403, 0.4901, 0.7659], ["Zn", 0.1841, 0.4116, 0.8854], ["O", 0.1237, 0.257, 0.8569], ["Y", 0.9484, 0.0256, 0.852], ["O", 0.984, 0.5469, 0.8174], ["O", 0.758, 0.5536, 0.7761], ["O", 0.1235, 0.7061, 0.7454], ["O", 0.9375, 0.1487, 0.8125], ["Y", 0.3404, 0.5102, 0.663], ["O", 0.3284, 0.1511, 0.6404], ["O", 0.9385, 0.0332, 0.901], ["Y", 0.1597, 0.617, 0.7842], ["O", 0.6534, 0.8272, 0.6357], ["O", 0.723, 0.5353, 0.8488], ["Zn", 0.8136, 0.8281, 0.6511]]}, "definitions": "The barrier for holes is the channel's valence edge less the insulator's, and that for electrons is the insulator's conduction edge less the channel's. By our own rule, the glass's valence edge passes over one filled level for every 20 anions, which in oxides usually puts it 0.2 to 0.7 eV under the highest, and with nitrogen can put it further. Its conduction edge passes over up to as many empty levels that are spread over fewer than ten atoms.", "run_times": ["r²SCAN and HSE06 on the channel's crystal (4 atoms): 11 s on 16 vCPUs (Intel Xeon).", "melt, quench and vibrations of the glass with PET-MAD, 6 runs (108 atoms): 1,676 to 2,705 s each on 4 vCPUs (AMD EPYC).", "r²SCAN relaxation of the glass in the DFT code, 6 runs (108 atoms): 111 to 340 s each on 16 vCPUs (Intel Xeon).", "levels of the glass in the DFT code, once with HSE06 and twice with dielectric-dependent PBE0, 6 runs (108 atoms): 413 to 805 s each on 16 vCPUs (Intel Xeon).", "melt and quench of the insulator on the channel with PET-MAD, 10 runs (285 atoms): 758 to 1,518 s each on 16 vCPUs (AMD EPYC, Intel Xeon).", "r²SCAN relaxation of the stack in the DFT code, 10 runs (375 atoms): 410 to 1,072 s each on 16 vCPUs (Intel Xeon)."]}